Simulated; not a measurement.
{"formula": "AgSiF5", "space_group": "C2/c", "property": "large polarons", "method": {"name": "r²SCAN, by Fröhlich's model and Feynman's solution of it, from the band masses, the Born charges and the vibrations at Γ", "program": "dft", "known_error": "In our tests on six simple semiconductors and halides, the electrons' coupling lay within 20% of the value that follows from measurements in five (listed by Devreese, arXiv:cond-mat/0004497) and was half of it in CuCl (whose measured phonon we took from memory), and holes, edges of d or f bands and compounds of Pb, Bi or Po weren't tested."}, "notes": ["Masses are in electron masses, at the polar phonons' energy from each band edge, and α is the Fröhlich coupling. The model leaves out short-range forces, which can trap a carrier whatever its α.", "Here k is in the reciprocal vectors of the cell that is given.", "The remaining notes are on the crystal's structure and ground state.", "r²SCAN puts Cu's and Ag's filled d levels too high, so such a compound's gap is typically 1 to 2 eV too narrow, and can close."], "structure": {"cell": {"a": 8.318, "b": 9.614, "c": 6.024, "beta": 126.26}, "sites": [["Ag", "4e", 0, 0.1259, 0.25], ["Si", "4c", 0.25, 0.25, 0], ["F", "4e", 0, 0.6926, 0.25], ["F", "8f", 0.1702, 0.095, 0.0164], ["F", "8f", 0.236, 0.3051, 0.2495]], "relaxed_in": "r²SCAN", "starting_structure": "a calculated one from the Alexandria database"}, "values": {"electron_frohlich_coupling": 4.28, "electron_polaron_binding_meV": 221, "electron_polaron_mass_m_e": 1.7, "hole_frohlich_coupling": null, "hole_polaron_binding_meV": null, "hole_polaron_mass_m_e": null, "mean_longitudinal_polar_phonon_meV": 48}, "ground_state": {"method": "r²SCAN", "program": "dft", "energy_above_hull_meV_per_atom": 20, "magnetic_order": "none"}, "notes_on_the_results": {"notes": ["ε∞ is 2.06 and ε₀ is 5.73, and 1/ε∞ − 1/ε₀, as a mean over directions, is 0.305. The longitudinal polar modes that screen most lie between 16 and 109 meV. One mean stands for them only roughly.", "Electrons, at Γ: the conductivity mass is 0.62, and α uses ⟨√m⟩² = 0.62. Summed over the polar modes, α is 4.28, and with a mean phonon of 48 meV the length √(ħ/2mω) is 11.3 Å. The polaron is bound by 221 meV, and its mass is 1.7.", "Holes, at a point near k = (0.1, 0, 0.34): the conductivity mass is 11, and α uses ⟨√m⟩² = 13. Summed over the polar modes, α is 19.76, and with a mean phonon of 49 meV the length √(ħ/2mω) is 2.4 Å. The polaron is bound by 2160 meV, and its mass is 33000. The polaron's binding and mass are unsure, since so strongly coupled a carrier may well trap itself and hop, which a large polaron's model doesn't describe. None of these numbers for the holes counts as a value, since in r²SCAN another valley at the zone-boundary point k = (0, 1, 0), or a flat stretch of the band, lies within 0.05 eV of their edge, and the model leaves that out."]}, "run_times": {"this_property": ["r²SCAN DFPT Γ-point phonons, permittivity and Born charges with their ground state (14 atoms, 48 k-points, further k-points of its own for the field's response): 60 s on 16 vCPUs (Intel Xeon).", "r²SCAN single point with band energies, 2 runs (14 atoms, 48 k-points): 14 s (bands at 197 k-points) and 16 s (bands at 105 k-points) on 16 vCPUs (Intel Xeon).", "r²SCAN single point with band energies, 4 runs (14 atoms, 48 k-points): from 11 s (bands at 1 k-point) to 13 s (bands at 5 k-points) on 4 vCPUs (Intel Xeon), summing to 48 s.", "Together these used 27 vCPU-minutes."]}}